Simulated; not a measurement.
{"material": "amorphous C₇₆Si₁₄O₁₀ at 2.637 g/cm³", "nominal_atomic_percent": {"C": 76.0, "O": 10.0, "Si": 14.0}, "how_its_cells_were_made": "Learned potentials (NEPs) cooled 6 melts of about 100 atoms (starting temperature 4600 to 5200 K) at 40 to 700 K/ps, at the stated density. Of several coolings of each, the amorphous one of lowest energy was annealed by the learned potential PET-MAD. The amorphous ones were 4 from NEP89. VASP, in r²SCAN+rVV10 without spin, then relaxed each glass's atoms at 0 K. Springs hindered gas molecules from forming while it was hot, and O from bonding to C or H. The density is an input. So fast a quench leaves far more dangling bonds than a real film has, and the composition may really crystallise or unmix.", "cell": "Number 2 of 4. One cell's values scatter about the glass's.", "atoms_in_the_cell": {"C": 76, "O": 10, "Si": 14}, "structure": {"method": "A learned potential's quench, last relaxed in r²SCAN+rVV10 by our DFT code.", "cubic_cell_side_angstrom": 9.737, "positions_angstrom": {"C": [[2.73, 2.0, 3.49], [5.76, 2.04, 9.07], [6.4, 0.46, 1.81], [6.94, 4.58, 2.59], [7.8, 3.54, 2.15], [5.19, 9.54, 1.66], [1.66, 0.67, 1.1], [8.66, 6.26, 0.63], [3.5, 2.22, 0.27], [7.88, 4.12, 8.25], [0.3, 0.06, 0.85], [2.66, 8.24, 1.28], [6.87, 0.09, 7.7], [8.67, 1.32, 2.92], [4.6, 9.01, 8.0], [6.34, 5.15, 5.03], [1.79, 1.22, 4.09], [7.86, 7.91, 6.57], [4.9, 7.05, 4.3], [3.05, 8.85, 4.52], [4.96, 4.19, 0.12], [8.68, 2.02, 0.38], [3.98, 0.36, 2.17], [2.54, 5.58, 0.71], [8.62, 2.7, 6.48], [1.93, 9.57, 4.53], [5.04, 2.18, 3.67], [7.69, 3.38, 5.67], [8.74, 7.66, 0.68], [6.07, 3.38, 9.56], [6.62, 7.51, 7.28], [7.16, 4.63, 6.04], [6.07, 8.63, 8.25], [7.95, 2.6, 3.08], [8.45, 3.43, 0.82], [0.22, 8.34, 1.02], [6.47, 1.41, 7.92], [6.19, 1.72, 4.53], [8.8, 0.86, 1.37], [3.74, 3.56, 0.41], [3.83, 7.6, 0.93], [7.43, 4.15, 9.65], [7.29, 5.62, 0.48], [1.33, 6.22, 0.9], [6.71, 5.7, 1.9], [3.93, 0.33, 8.56], [4.95, 5.61, 0.12], [5.48, 6.69, 6.71], [5.56, 6.24, 5.29], [6.42, 6.16, 7.86], [1.38, 7.61, 1.1], [2.7, 9.63, 1.58], [7.55, 9.72, 1.11], [7.16, 2.94, 4.31], [8.93, 0.27, 6.04], [4.0, 8.01, 4.88], [2.02, 1.96, 0.42], [6.2, 6.34, 9.39], [7.15, 8.26, 3.64], [4.93, 3.54, 3.54], [6.28, 4.18, 3.88], [3.96, 1.39, 3.09], [7.26, 5.02, 7.38], [8.6, 2.95, 7.85], [4.48, 1.47, 9.31], [5.17, 8.21, 1.06], [1.38, 3.37, 0.65], [6.23, 7.92, 9.71], [9.22, 1.61, 5.84], [8.95, 1.87, 8.8], [0.13, 4.05, 0.76], [2.52, 4.21, 0.63], [7.56, 8.46, 0.52], [3.78, 6.25, 0.54], [0.11, 5.49, 0.82], [7.82, 9.39, 6.7]], "O": [[2.57, 4.65, 7.69], [2.95, 4.0, 5.31], [4.79, 3.19, 6.78], [1.02, 5.59, 5.73], [9.13, 6.08, 3.91], [0.39, 6.41, 8.0], [2.08, 5.12, 3.34], [2.59, 7.2, 7.18], [0.3, 3.58, 4.12], [2.36, 2.12, 7.11]], "Si": [[3.2, 3.45, 6.77], [5.97, 7.25, 2.69], [6.06, 2.24, 6.39], [3.08, 3.85, 3.71], [7.11, 0.35, 3.54], [2.18, 1.05, 8.33], [4.03, 7.79, 6.78], [8.45, 7.47, 4.59], [0.17, 1.96, 4.2], [0.42, 8.76, 5.36], [0.07, 0.19, 8.59], [9.55, 7.87, 7.47], [0.68, 5.13, 4.23], [1.66, 5.89, 7.16]]}}, "density": {"method": "It's an input.", "g_per_cm3": 2.64}, "pressure": {"method": "The static pressure at that density, in r²SCAN+rVV10 by our DFT code.", "known_error": "It was within 1.5 GPa of VASP's in 19 films. It depends on the quench, and isn't a prediction of a deposited film's stress.", "gpa": 2.7}, "thermal_conductivity": {"method": "Calculated by the harmonic theory of Allen and Feldman, in r²SCAN+rVV10 without spin, by our plane-wave PAW DFT code. That relaxed the cell's atoms again at its volume, to 0.003 eV/Å, and found its force constants by perturbation theory, at 500 eV and the k-point (¼, ¼, ¼). They were interpolated to 4×4×4 wavevectors. The long-ranged forces of the Born charges are left out in this cell, where the filled and empty levels at that k-point, which may be a defect's, lie within 0.5 eV, and the levels there are smeared by 0.05 eV. A mode's diffusivity sums its couplings to the others by the heat flux, and we gave that sum's delta function a Gaussian's standard deviation of 2.4 meV, which is four spacings of the lower half of the modes. The modes have Bose–Einstein statistics, and the structure is frozen at every temperature. Anharmonicity, the long free paths of sound waves, any electrons' heat and a film's interfaces are left out.", "known_error": "It failed its check, and can read far too low. For 17 films of silicon nitride, silicon and carbon at room temperature, it gave a median 0.7 of the measured value, and 0.4 to 1.0 for eight in ten. It told them apart no better than one constant does. Hydrogenated silicon came out at a third of the measured value, and a bulk diamond-like carbon at under a tenth. Three carbon films read 0.8 to 1.5 at room temperature, and 0.4 to 0.9 at 100 K.", "cautions": ["Some of these results are doubtful; see the notes after them."], "at_300_k_w_per_m_k": 1.61, "along_x_y_and_z_at_300_k_w_per_m_k": [1.91, 2.0, 0.934], "by_temperature_w_per_m_k": {"100 K": 0.427, "150 K": 0.772, "200 K": 1.1, "250 K": 1.38, "300 K": 1.61, "400 K": 1.96, "500 K": 2.18, "600 K": 2.33}, "notes_on_the_results": {"cautions": ["In this cell, halving or doubling the Gaussian changes the value at 100 K by 14%."]}}, "notes_on_the_results": {"remarks": ["2 of the 6 melts ended with crystallites or stacked layers, and are left out."]}, "run_times": ["r²SCAN+rVV10 relaxation, perturbation theory and Allen–Feldman sums in our DFT code (100 atoms): 392 s on 16 vCPUs (AMD EPYC)."]}